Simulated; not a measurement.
{"material": "amorphous SiO₂/largely crystalline HfO₂ with an oxide layer of 75% Pm and 25% Mg", "family": "dipole layers between amorphous silica and largely crystalline hafnia", "design": {"dopant": "Pm", "codopant": "Mg", "share": 25}, "added_cations_1e14_per_cm2": {"Mg": 1.81, "Pm": 5.44}, "method": "Learned potentials made this structure. NEP89 quenched the two films, and PET-MAD relaxed them, and then, with every mass set to 25 u, melted the middle of the stack at 5000 K, held it at 3200 K for 4.5 ps, cooled it to 1400 K in 9 ps and then to 100 K, and relaxed it. r²SCAN in our DFT code at 500 eV (PAW, Γ point, dipole correction) then relaxed it for up to 12 steps, towards 0.12 eV/Å. Atoms tagged 0 stayed where the potentials put them, and those tagged 2 moved as one body. The undoped stacks' and crystalline oxides' values were calculated beforehand in our DFT code, with the same PAW files. A threshold shift is the vacuum step of a blank, which is the same stack with a layer of HfO₂, less this stack's. The learned potential is poor for open 4f shells, so it melted La in place of Pm, and only the DFT relaxation tells the two apart. There Pm is trivalent, with its 4f electrons held in the core, so their levels are left out of the gap.", "check_against_measurements": "This method missed its check: for six elements, differences between mean shifts were 0.32 V off, where 0.25 was allowed and predicting no change gives 0.44. That supports a large change's direction, and not its size. The other quantities are unchecked. No measured shift was compared for Pm.", "limits": "There is no silicon channel, gate metal or fixed charge, and the layer was put at the interface by hand. The potentials have no explicit long-range electrostatics. PET-MAD's energies favour large dipoles more than r²SCAN's do, so it probably exaggerates differences between layers. The slab's free faces can set its gap. The melt's height is fixed by an assumed volume for each oxide, which the added thickness mostly repeats.", "note": "This is one small glass. Its step scatters from glass to glass by 0.6 to 1.2 V, depending on the layer, so only the mean of many is a prediction. A state's shares are as our DFT code divides it among the atoms, and another division would give other shares.", "caution": "Some of these results are doubtful; see the notes after them.", "zero_of_the_shifts": "The blank only adds HfO₂ to HfO₂, which should shift nothing, yet its vacuum step lies 0.26 ± 0.05 V from that of the stack with no layer, for an unknown cause. So the zero of these shifts is unsure by about that much, and those from the blank were mostly more negative than the measured ones.", "threshold_shift_of_all_cells_V": {"mean": -0.619, "standard_error": 0.078, "cells": 128, "mean_from_the_stack_with_no_layer": -0.355}, "r2SCAN": {"vacuum_step_hafnia_less_silica_eV": -0.507, "slab_gap_eV": 4.429, "highest_filled_state_shares": {"O": 0.96, "Si": 0.0, "Hf": 0.04, "Pm": 0.0, "Mg": 0.0}, "lowest_empty_state_shares": {"O": 0.43, "Si": 0.02, "Hf": 0.26, "Pm": 0.3, "Mg": 0.0}, "threshold_shift_V": -1.189, "largest_force_left_eV_per_angstrom": 0.202, "dopants": {"Mg": {"effective_coordination_number": 4.31, "oxygen_bond_angstrom": 2.054, "share_of_its_oxygens_on_Si": 0.62, "share_of_its_oxygens_on_Hf": 0.5}, "Pm": {"effective_coordination_number": 5.27, "oxygen_bond_angstrom": 2.354, "share_of_its_oxygens_on_Si": 0.39, "share_of_its_oxygens_on_Hf": 0.75}}, "Si_O_Si_bridges": 40, "oxygens_on_one_Si": 16, "O_O_bonds": 0}, "structure_from_the_learned_potentials": {"cell_angstrom": [10.5, 10.5, 29.0], "elements": "O O O O O Si Si O O O O O O O Si O O Si O O O Si Si Si Si O O Si O O O Si O Si O O O O O O O Si O O O Si O Si O O Si Si O O Si O Si O O Si Si O O O Si O Si O O Si O Si O O O O Hf Hf O Hf Hf O O O O O O O O Hf O O Hf Hf O Hf O Hf Hf O O O Hf O Hf Hf O Hf O Hf O O O O Hf O Hf Hf O Hf O Hf O Hf O O O O O O O O O O O O O O O Hf Hf Hf O O Pm O O O O Pm O Pm O O Mg O Mg O Pm Pm Pm O O", "tags": "0001000011000001111000010111010011111001001001101011111011010011100111102112122122111112222121222111112112221121221212221112111222121122212121121111111111111111111", "positions_angstrom": [[8.595, 2.858, 5.287], [7.49, 2.323, 7.597], [4.572, 2.184, 7.881], [3.971, 3.159, 16.192], [8.938, 7.068, 8.538], [7.246, 3.088, 6.188], [4.482, 1.883, 6.292], [7.182, 4.684, 6.47], [6.072, 3.751, 9.474], [3.091, 10.454, 10.306], [0.291, 10.341, 7.951], [3.583, 8.041, 5.835], [9.866, 8.601, 6.245], [5.073, 6.066, 6.399], [10.054, 2.414, 5.889], [7.2, 3.636, 11.923], [1.15, 5.512, 9.891], [4.564, 3.16, 9.28], [6.414, 9.856, 16.39], [5.875, 2.416, 5.608], [7.478, 7.368, 6.437], [3.532, 6.531, 6.439], [8.811, 2.454, 8.519], [4.612, 7.662, 12.08], [6.568, 6.095, 6.974], [8.644, 3.598, 9.657], [1.654, 8.303, 9.969], [7.827, 9.836, 17.244], [2.935, 6.519, 7.96], [3.646, 4.502, 9.507], [10.207, 0.818, 5.551], [3.209, 9.513, 6.422], [5.348, 6.296, 12.337], [0.497, 8.541, 11.069], [9.567, 6.036, 16.216], [3.96, 0.521, 12.718], [9.036, 1.151, 9.473], [2.65, 5.409, 5.625], [6.499, 6.269, 8.594], [4.247, 2.228, 10.568], [4.184, 0.282, 6.047], [2.167, 3.931, 6.166], [8.924, 8.013, 14.163], [8.343, 9.506, 8.064], [10.048, 2.59, 7.499], [7.63, 6.938, 9.565], [7.966, 0.734, 18.129], [9.527, 10.202, 8.961], [7.755, 5.758, 10.673], [0.786, 3.398, 5.463], [3.026, 1.866, 16.009], [2.474, 6.576, 13.743], [9.827, 9.355, 10.28], [4.136, 8.072, 10.536], [0.758, 5.662, 11.471], [2.064, 4.099, 7.801], [3.074, 8.993, 9.632], [2.136, 5.906, 12.293], [1.741, 9.798, 5.827], [7.29, 4.174, 10.424], [8.673, 8.107, 7.269], [3.147, 9.31, 8.025], [10.388, 7.07, 11.483], [5.765, 8.79, 12.543], [6.721, 9.508, 11.389], [3.262, 2.797, 5.762], [2.335, 5.307, 8.871], [7.232, 8.289, 10.394], [5.726, 0.09, 10.692], [4.252, 0.72, 11.134], [7.826, 10.286, 12.254], [0.245, 10.005, 6.361], [3.907, 2.659, 23.646], [2.742, 2.555, 19.842], [6.006, 9.688, 20.106], [1.465, 2.658, 23.707], [6.534, 1.084, 19.6], [2.615, 4.408, 23.281], [9.115, 7.907, 21.693], [10.28, 7.993, 15.674], [0.026, 6.157, 22.183], [9.156, 9.662, 23.643], [8.3, 4.284, 17.894], [3.075, 4.831, 18.471], [5.175, 7.902, 18.208], [0.705, 9.711, 20.089], [0.329, 7.633, 17.706], [9.155, 2.662, 23.645], [6.714, 2.66, 23.7], [2.614, 0.907, 23.28], [6.394, 0.91, 21.882], [0.499, 6.025, 19.976], [7.861, 4.409, 23.274], [1.606, 4.236, 19.672], [1.465, 9.656, 23.706], [0.028, 2.659, 22.177], [9.117, 0.916, 21.689], [10.492, 0.845, 15.782], [1.644, 0.848, 19.312], [8.844, 4.26, 14.268], [9.62, 0.983, 13.996], [3.354, 7.924, 13.205], [2.614, 7.906, 23.283], [1.61, 2.092, 15.204], [7.649, 3.891, 15.872], [5.276, 6.16, 22.173], [6.39, 4.41, 21.883], [7.861, 7.908, 23.275], [7.897, 8.55, 18.199], [4.425, 9.56, 17.269], [3.867, 0.91, 21.695], [8.048, 6.244, 19.446], [6.714, 6.16, 23.698], [3.907, 9.662, 23.652], [9.688, 6.029, 18.274], [3.866, 7.914, 21.696], [6.608, 7.794, 19.584], [7.864, 0.91, 23.272], [1.143, 0.908, 21.891], [0.03, 9.657, 22.176], [0.36, 4.274, 18.015], [9.409, 2.533, 18.405], [2.954, 9.863, 18.667], [5.277, 2.659, 22.174], [5.772, 4.242, 17.885], [0.234, 2.61, 19.991], [7.903, 2.652, 19.775], [1.141, 4.41, 21.895], [1.467, 6.157, 23.713], [3.91, 6.16, 23.649], [0.199, 0.982, 17.894], [6.715, 9.66, 23.701], [6.575, 5.498, 15.328], [2.611, 1.685, 17.571], [9.112, 4.415, 21.69], [3.863, 4.413, 21.693], [9.156, 6.159, 23.654], [5.447, 2.816, 20.062], [1.142, 7.904, 21.894], [4.168, 2.952, 18.348], [5.276, 9.66, 22.177], [6.884, 4.478, 19.54], [9.12, 9.785, 16.254], [6.392, 7.91, 21.884], [7.531, 6.186, 13.341], [9.46, 2.641, 16.295], [3.702, 8.2, 16.119], [3.091, 5.508, 14.756], [5.166, 1.102, 18.168], [9.124, 2.611, 12.502], [6.791, 2.349, 15.052], [5.915, 0.523, 14.312], [5.612, 6.07, 20.105], [0.006, 4.417, 12.113], [9.464, 9.678, 13.22], [3.792, 0.488, 15.523], [2.418, 9.791, 13.711], [0.969, 9.655, 15.156], [4.539, 5.991, 16.556], [0.564, 4.48, 15.361], [1.971, 7.963, 19.501], [1.068, 6.931, 14.493], [0.813, 9.407, 12.383]]}, "structure_after_r2SCAN": {"cell_angstrom": [10.5, 10.5, 29.0], "elements": "O O O O O Si Si O O O O O O O Si O O Si O O O Si Si Si Si O O Si O O O Si O Si O O O O O O O Si O O O Si O Si O O Si Si O O Si O Si O O Si Si O O O Si O Si O O Si O Si O O O O Hf Hf O Hf Hf O O O O O O O O Hf O O Hf Hf O Hf O Hf Hf O O O Hf O Hf Hf O Hf O Hf O O O O Hf O Hf Hf O Hf O Hf O Hf O O O O O O O O O O O O O O O Hf Hf Hf O O Pm O O O O Pm O Pm O O Mg O Mg O Pm Pm Pm O O", "tags": "0001000011000001111000010111010011111001001001101011111011010011100111102112122122111112222121222111112112221121221212221112111222121122212121121111111111111111111", "positions_angstrom": [[8.595, 2.858, 5.287], [7.49, 2.323, 7.597], [4.572, 2.184, 7.881], [4.465, 2.893, 15.525], [8.938, 7.068, 8.538], [7.246, 3.088, 6.188], [4.482, 1.883, 6.292], [7.182, 4.684, 6.47], [6.066, 3.823, 9.305], [3.004, 10.448, 10.27], [0.291, 10.341, 7.951], [3.583, 8.041, 5.835], [9.866, 8.601, 6.245], [5.073, 6.066, 6.399], [10.054, 2.414, 5.889], [7.042, 3.39, 11.701], [1.097, 5.378, 9.85], [4.57, 3.208, 9.223], [6.542, 10.001, 15.816], [5.875, 2.416, 5.608], [7.478, 7.368, 6.437], [3.532, 6.531, 6.439], [8.811, 2.454, 8.519], [4.667, 7.672, 11.941], [6.568, 6.095, 6.974], [8.652, 3.659, 9.577], [1.632, 8.224, 9.819], [7.979, 10.008, 16.635], [2.935, 6.519, 7.96], [3.656, 4.538, 9.498], [10.207, 0.818, 5.551], [3.209, 9.513, 6.422], [5.417, 6.317, 12.149], [0.542, 8.447, 10.981], [9.712, 6.283, 15.793], [4.095, 0.559, 12.538], [9.021, 1.145, 9.454], [2.65, 5.409, 5.625], [6.499, 6.269, 8.594], [4.256, 2.247, 10.476], [4.184, 0.282, 6.047], [2.167, 3.931, 6.166], [8.998, 8.209, 13.73], [8.343, 9.506, 8.064], [10.048, 2.59, 7.499], [7.641, 6.907, 9.569], [8.14, 0.904, 17.509], [9.527, 10.202, 8.961], [7.747, 5.716, 10.679], [0.786, 3.398, 5.463], [3.234, 1.86, 15.473], [2.558, 6.632, 13.532], [9.834, 9.362, 10.311], [4.134, 8.084, 10.435], [0.83, 5.628, 11.44], [2.064, 4.099, 7.801], [3.039, 8.983, 9.596], [2.294, 6.011, 12.042], [1.741, 9.798, 5.827], [7.254, 4.133, 10.332], [8.673, 8.107, 7.269], [3.147, 9.31, 8.025], [10.396, 6.992, 11.377], [5.789, 8.817, 12.418], [6.675, 9.57, 11.25], [3.262, 2.797, 5.762], [2.335, 5.307, 8.871], [7.286, 8.28, 10.386], [5.657, 0.008, 10.404], [4.258, 0.72, 10.947], [7.666, 10.48, 12.121], [0.245, 10.005, 6.361], [4.158, 2.802, 23.037], [3.015, 2.702, 19.283], [6.288, 9.817, 19.503], [1.717, 2.801, 23.097], [6.808, 1.215, 19.034], [2.866, 4.551, 22.672], [9.366, 8.05, 21.083], [10.39, 8.197, 15.238], [0.278, 6.3, 21.573], [9.407, 9.806, 23.033], [8.544, 4.464, 17.361], [3.369, 4.897, 17.837], [5.493, 7.989, 17.611], [0.84, 9.896, 19.502], [0.495, 7.855, 17.265], [9.406, 2.805, 23.036], [6.965, 2.803, 23.09], [2.865, 1.05, 22.671], [6.646, 1.053, 21.272], [0.826, 6.175, 19.405], [8.112, 4.552, 22.664], [1.892, 4.372, 19.076], [1.717, 9.799, 23.096], [0.28, 2.802, 21.567], [9.369, 1.059, 21.079], [10.722, 1.003, 15.229], [1.844, 1.019, 18.797], [8.72, 4.761, 13.972], [9.967, 1.07, 13.407], [3.483, 7.955, 13.105], [2.865, 8.049, 22.673], [1.868, 2.194, 14.668], [7.548, 4.196, 15.532], [5.528, 6.303, 21.563], [6.642, 4.553, 21.273], [8.113, 8.052, 22.665], [8.125, 8.709, 17.575], [4.556, 9.624, 16.844], [4.118, 1.053, 21.085], [8.309, 6.385, 18.935], [6.966, 6.303, 23.089], [4.159, 9.805, 23.043], [9.942, 6.194, 17.778], [4.117, 8.057, 21.086], [6.892, 7.928, 19.0], [8.115, 1.053, 22.663], [1.394, 1.052, 21.281], [0.281, 9.8, 21.566], [0.608, 4.435, 17.436], [9.67, 2.702, 17.794], [3.207, 10.044, 18.281], [5.528, 2.802, 21.564], [6.054, 4.294, 17.248], [0.494, 2.786, 19.393], [8.179, 2.794, 19.193], [1.392, 4.553, 21.286], [1.719, 6.3, 23.104], [4.161, 6.303, 23.04], [0.399, 1.138, 17.35], [6.966, 9.803, 23.091], [6.497, 5.809, 15.01], [2.812, 1.852, 17.041], [9.363, 4.558, 21.08], [4.115, 4.556, 21.083], [9.407, 6.302, 23.044], [5.712, 2.964, 19.452], [1.394, 8.047, 21.284], [4.443, 3.0, 17.756], [5.527, 9.803, 21.567], [7.14, 4.608, 18.988], [9.252, 10.024, 15.641], [6.644, 8.054, 21.274], [7.539, 6.554, 13.138], [9.714, 2.851, 15.655], [3.522, 8.196, 16.035], [3.056, 5.546, 14.594], [5.383, 1.163, 17.659], [8.938, 2.884, 12.697], [7.243, 2.557, 14.464], [5.946, 0.853, 14.014], [5.858, 6.187, 19.48], [0.226, 4.433, 12.31], [9.469, 9.856, 12.711], [3.865, 0.36, 15.123], [2.598, 9.849, 13.487], [1.198, 9.774, 14.898], [4.582, 6.176, 16.266], [0.58, 4.673, 14.862], [2.051, 8.188, 18.896], [1.104, 7.023, 14.113], [0.982, 9.306, 12.238]]}, "notes_on_the_results": {"known_limit": "Where our DFT code holds a lanthanide's 4f shell in the core, it uses pslibrary's PAW files with an added f projector. That projector was set by agreement with VASP, so a repeat in VASP isn't wholly independent. "}, "run_times": ["melt and quench of 2 cells with the learned potential PET-MAD, 64 runs (163 atoms): 2,687 to 6,973 s each on 4 vCPUs (AMD EPYC, Intel Xeon).", "r²SCAN relaxation in our DFT code, 128 runs (163 atoms): 160 to 1,145 s each on 16 vCPUs (AMD EPYC, Intel Xeon).", "HSE06 single point in our DFT code, 4 runs (163 atoms): 549 to 961 s each on 16 vCPUs (AMD EPYC, Intel Xeon)."]}